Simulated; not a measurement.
{"formula": "Cs2Mg2SbAs", "space_group": "P4mm", "property": "effective masses", "method": {"name": "r²SCAN+rVV10 without spin–orbit coupling or phonons, as the bare bands' conductivity masses, averaged over each edge's carriers at 300 K", "program": "The DFT code and BoltzTraP2 26.3.1", "known_error": "In our tests against HSE06 with spin–orbit coupling, r²SCAN's mean masses were 8% off for the electrons of 12 semiconductors and 13% off for the holes of nine, which were mostly too light."}, "notes": ["A carrier's mass is the harmonic mean over directions.", "The distance to the next band is the least at one k-point, among the states within 0.1 eV of the edge.", "Spin–orbit coupling on its heavy atoms can change the masses markedly.", "Spin–orbit coupling splits a degenerate valence top, and can make the holes' density-of-states mass lighter.", "The remaining notes are on the crystal's structure and ground state.", "The gap in r²SCAN+rVV10 is typically 20 to 30% too narrow, by our tests.", "With spin–orbit coupling a gap in r²SCAN+rVV10 is usually too narrow, so it needn't be nearer the real one than the gap without."], "values": {"electron_mass_mₑ": 0.39, "electron_masses_by_direction_mₑ": {"in the ab plane": 0.29, "along c": 1.1}, "electron_density_of_states_mass_mₑ": 0.45, "effective_density_of_conduction_states_at_300_K_per_cm3": 7.5e+18, "conduction_bottom_at": "Γ", "distance_to_the_next_conduction_band_eV": 0.4, "hole_mass_mₑ": 0.67, "hole_masses_by_direction_mₑ": {"in the ab plane": 0.47, "along c": 4.0}, "hole_density_of_states_mass_mₑ": 1.9, "effective_density_of_valence_states_at_300_K_per_cm3": 6.6e+19, "valence_top_at": "Z", "distance_to_the_next_valence_band_eV": 0.0}, "structure": {"cell": {"a": 4.759, "c": 8.705}, "sites": [["Cs", "1a", 0, 0, 0], ["Cs", "1b", 0.5, 0.5, 0.2771], ["Mg", "2c", 0.5, 0, 0.6542], ["Sb", "1a", 0, 0, 0.4672], ["As", "1b", 0.5, 0.5, 0.8163]], "relaxed_in": "r²SCAN+rVV10", "starting_structure": "a calculated one from the Open Quantum Materials Database"}, "ground_state": {"method": "r²SCAN+rVV10", "program": "dft", "energy_above_hull_meV_per_atom": 15, "magnetic_order": "none"}, "notes_on_the_results": {"notes": ["Two bands meet at the valence top, to within 5 meV."]}, "run_times": {"this_property": ["r²SCAN+rVV10 single point with band energies, 2 runs (6 atoms, 75 k-points): 9 s (bands at 1 k-point) and 12 s (bands at 40 k-points) on 4 vCPUs (Intel Xeon).", "r²SCAN+rVV10 single point with band energies, 5 runs (6 atoms, 75 k-points): from 7 s (bands at 139 k-points) to 18 s (bands at 320 k-points) on 16 vCPUs (Intel Xeon), summing to 56 s.", "BoltzTraP2, band interpolation and Boltzmann transport (6 atoms, 4 bands, 649 irreducible k-points): 16 s on 4 vCPUs (Intel Xeon).", "Together these used 17 vCPU-minutes."]}}